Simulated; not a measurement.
{"material": "amorphous Ga₀.₆Y₀.₄O₁.₅ on SiGe", "family": "amorphous insulators on silicon, germanium and other cubic channels", "design": {"channel": "SiGe", "host": "Ga", "guest": "Y", "share": 0.4, "nitrogen": 0}, "what": "one cell of amorphous Ga₀.₆Y₀.₄O₁.₅", "formula": "Ga26Y18O66", "method": "Quenched from the melt with the learned potential PET-MAD, which also gave the vibrations, and relaxed with its cell in r²SCAN (our DFT code). The gap with vibrations is from one snapshot, so its difference from the gap at rest is noisy. A gap is at Γ. It passes over one filled level for every 20 anions, and up to as many empty ones that are spread over fewer than ten atoms. The optical permittivity is from r²SCAN in VASP.", "check_against_measurements": {"summary": "This method failed its check, against internal photoemission from one group on 12 channels and photoemission from seven groups on silicon. Between channels, a change in the insulator's conduction edge over the channel's valence edge was 0.68 eV off (root mean square), where 0.5 was allowed and predicting no change gives 0.70. A change of insulator was 0.69 eV off for electrons, against 0.64, and 0.87 for holes, against 0.92. Without silica, both were about twice as far off as predicting no change. Against internal photoemission, the conduction edges of insulators other than silica lay 0.5 eV too low on silicon, on average, and 0.5 eV too high on germanium. Barriers for holes were 0.7 eV too high on average, and Al₂O₃'s and HfO₂'s on silicon 0.9 to 2.3 eV too high. Nine of the alloy channels weren't compared, SiGe among them. The channel's gap, which the barrier for electrons subtracts, is unchecked, as are the density, the permittivity and the bonds.", "properties": {}}, "caveats": ["By our own rule, a cell is partly crystallised if its cations' strongest Bragg peak is over half a perfect crystal's. Glassy ones have 0.15 to 0.4 of it, and some lie between.", "The hybrid's gaps of these glasses can miss those of real films by about 2 eV either way. Silica's is 9.9 eV against a measured 8.9 (Afanas'ev and Stesmans, 2000)."], "quench_ps": 14.4, "partly_crystallised": false, "density_g_cm3": 5.098, "optical_permittivity_zz": 3.625, "gap_ev": {"r2scan": 3.228, "hse06": 4.31, "dielectric_dependent_pbe0": 5.296, "dielectric_dependent_pbe0_with_vibrations": 5.087}, "cations": {"Ga": {"anions_around": 4.423, "median_bond_angstrom": 1.885}, "Y": {"anions_around": 7.0, "median_bond_angstrom": 2.314}}, "largest_force_left_ev_angstrom": 0.046, "structure_from_learned_potential": {"lattice_angstrom": [[11.349, 0.0, 0.0], [0.0, 11.349, 0.0], [0.0, 0.0, 11.349]], "sites_fractional": [["Ga", 0.4093, 0.2553, 0.6881], ["O", 0.1307, 0.576, 0.2255], ["O", 0.3351, 0.1521, 0.7815], ["Y", 0.1437, 0.7267, 0.4639], ["O", 0.0293, 0.3859, 0.6365], ["Y", 0.071, 0.767, 0.7795], ["O", 0.2265, 0.9662, 0.4633], ["O", 0.4536, 0.0163, 0.0231], ["Y", 0.8783, 0.5022, 0.5556], ["O", 0.3592, 0.4442, 0.2737], ["O", 0.4272, 0.6702, 0.1514], ["O", 0.9845, 0.3387, 0.3478], ["O", 0.4228, 0.9178, 0.2833], ["Y", 0.545, 0.6703, 0.9754], ["O", 0.3972, 0.9652, 0.6352], ["Ga", 0.7943, 0.4877, 0.0144], ["Y", 0.5692, 0.1823, 0.2417], ["Y", 0.0449, 0.9952, 0.4058], ["Y", 0.2127, 0.0467, 0.6509], ["O", 0.2335, 0.8371, 0.1028], ["Ga", 0.297, 0.5784, 0.2032], ["O", 0.5232, 0.451, 0.5005], ["O", 0.875, 0.94, 0.1337], ["Y", 0.7081, 0.2196, 0.8152], ["O", 0.0586, 0.1325, 0.5472], ["Ga", 0.5553, 0.278, 0.5028], ["O", 0.7308, 0.0009, 0.9091], ["Ga", 0.8017, 0.0257, 0.2485], ["O", 0.3996, 0.2122, 0.5312], ["Y", 0.4234, 0.0064, 0.46], ["O", 0.6387, 0.8135, 0.0679], ["O", 0.5438, 0.6583, 0.3752], ["Y", 0.0393, 0.8227, 0.1296], ["Ga", 0.2757, 0.5546, 0.6673], ["Ga", 0.4126, 0.573, 0.4703], ["O", 0.2721, 0.5416, 0.0359], ["Ga", 0.0439, 0.4626, 0.7794], ["Ga", 0.0085, 0.2189, 0.8684], ["O", 0.7851, 0.4821, 0.3725], ["O", 0.7276, 0.6207, 0.9241], ["O", 0.0935, 0.0633, 0.23], ["O", 0.5766, 0.8035, 0.8106], ["Ga", 0.7115, 0.8798, 0.789], ["O", 0.3192, 0.6778, 0.3664], ["O", 0.5409, 0.2073, 0.9114], ["Ga", 0.5514, 0.3536, 0.9875], ["Ga", 0.3252, 0.4479, 0.8999], ["O", 0.8486, 0.786, 0.7739], ["O", 0.91, 0.4348, 0.1266], ["O", 0.3581, 0.3138, 0.001], ["Ga", 0.8834, 0.0069, 0.986], ["Ga", 0.1536, 0.0041, 0.906], ["O", 0.9241, 0.5106, 0.8959], ["Ga", 0.3859, 0.146, 0.938], ["O", 0.0873, 0.3523, 0.9043], ["O", 0.9776, 0.6067, 0.7042], ["Ga", 0.2591, 0.7145, 0.9995], ["O", 0.7747, 0.7346, 0.2909], ["O", 0.686, 0.566, 0.131], ["O", 0.5806, 0.285, 0.6728], ["O", 0.7449, 0.518, 0.6967], ["Y", 0.1495, 0.4277, 0.3712], ["Ga", 0.6804, 0.7447, 0.4202], ["O", 0.3767, 0.178, 0.2351], ["O", 0.0148, 0.9213, 0.942], ["O", 0.5549, 0.3471, 0.1469], ["Y", 0.6004, 0.4827, 0.2857], ["O", 0.7909, 0.7039, 0.5321], ["Ga", 0.6988, 0.9971, 0.4969], ["Ga", 0.8664, 0.824, 0.6063], ["O", 0.3755, 0.7158, 0.8954], ["O", 0.5963, 0.1133, 0.4515], ["O", 0.2171, 0.7118, 0.6526], ["O", 0.5964, 0.8754, 0.4646], ["O", 0.9106, 0.6809, 0.1053], ["Ga", 0.9586, 0.2391, 0.6085], ["O", 0.263, 0.5062, 0.5128], ["Ga", 0.8308, 0.6141, 0.7994], ["Ga", 0.8185, 0.3114, 0.3726], ["O", 0.0213, 0.8536, 0.5865], ["Ga", 0.4397, 0.7617, 0.2854], ["O", 0.4338, 0.6285, 0.6324], ["Ga", 0.7551, 0.7218, 0.1305], ["O", 0.4951, 0.4872, 0.905], ["O", 0.2382, 0.095, 0.0056], ["O", 0.0929, 0.1055, 0.7954], ["O", 0.8242, 0.295, 0.5342], ["Y", 0.0018, 0.2358, 0.1755], ["O", 0.7133, 0.3625, 0.9419], ["O", 0.7608, 0.9545, 0.6445], ["Y", 0.9188, 0.5845, 0.2781], ["O", 0.2176, 0.9021, 0.7963], ["O", 0.6597, 0.0353, 0.1707], ["O", 0.8885, 0.2218, 0.7577], ["O", 0.1989, 0.5265, 0.8093], ["Y", 0.2845, 0.0106, 0.1748], ["O", 0.8227, 0.189, 0.2573], ["O", 0.3692, 0.4073, 0.7332], ["Ga", 0.3238, 0.3174, 0.1663], ["O", 0.9278, 0.1616, 0.9994], ["O", 0.1636, 0.3386, 0.1808], ["Ga", 0.6046, 0.9674, 0.0348], ["O", 0.6403, 0.3091, 0.3648], ["O", 0.026, 0.5732, 0.441], ["O", 0.8316, 0.9844, 0.4028], ["Y", 0.5592, 0.4906, 0.6976], ["O", 0.0477, 0.8138, 0.3232], ["Y", 0.3911, 0.8054, 0.7275], ["Y", 0.0699, 0.5094, 0.0366], ["O", 0.1018, 0.6968, 0.9625]]}, "structure_after_r2scan": {"lattice_angstrom": [[11.219, 0.178, -0.199], [0.178, 11.314, -0.105], [-0.199, -0.105, 11.476]], "sites_fractional": [["Ga", 0.4089, 0.2515, 0.6861], ["O", 0.131, 0.5833, 0.2216], ["O", 0.3282, 0.1539, 0.7761], ["Y", 0.1444, 0.7349, 0.4673], ["O", 0.0311, 0.3841, 0.636], ["Y", 0.0793, 0.7564, 0.7803], ["O", 0.2229, 0.9602, 0.4691], ["O", 0.4474, 0.0108, 0.0178], ["Y", 0.8852, 0.5062, 0.5462], ["O", 0.3587, 0.4386, 0.2705], ["O", 0.4444, 0.656, 0.17], ["O", 0.9837, 0.3536, 0.339], ["O", 0.4188, 0.9155, 0.2916], ["Y", 0.5461, 0.6694, 0.9783], ["O", 0.3945, 0.9614, 0.6368], ["Ga", 0.7901, 0.4851, 0.9973], ["Y", 0.5653, 0.1876, 0.2454], ["Y", 0.0482, 0.0067, 0.3958], ["Y", 0.2022, 0.0365, 0.6537], ["O", 0.2404, 0.8269, 0.1116], ["Ga", 0.2997, 0.5793, 0.2066], ["O", 0.5274, 0.4465, 0.5247], ["O", 0.8795, 0.9443, 0.1385], ["Y", 0.7082, 0.1992, 0.8188], ["O", 0.0555, 0.133, 0.5469], ["Ga", 0.5586, 0.2827, 0.5063], ["O", 0.7319, 0.0023, 0.9125], ["Ga", 0.7988, 0.0286, 0.2496], ["O", 0.4014, 0.2127, 0.5294], ["Y", 0.4211, 0.0096, 0.467], ["O", 0.6452, 0.8156, 0.0616], ["O", 0.5464, 0.6549, 0.393], ["Y", 0.0437, 0.8156, 0.1346], ["Ga", 0.2829, 0.5478, 0.6708], ["Ga", 0.423, 0.5713, 0.4854], ["O", 0.2748, 0.5417, 0.0399], ["Ga", 0.0441, 0.4624, 0.7775], ["Ga", 0.0027, 0.2208, 0.866], ["O", 0.7805, 0.4866, 0.3627], ["O", 0.7002, 0.5998, 0.8875], ["O", 0.1023, 0.0731, 0.2281], ["O", 0.5726, 0.8201, 0.8206], ["Ga", 0.7095, 0.8834, 0.7897], ["O", 0.3197, 0.6746, 0.3729], ["O", 0.5393, 0.1969, 0.9135], ["Ga", 0.5515, 0.3453, 0.9857], ["Ga", 0.3245, 0.4468, 0.901], ["O", 0.8458, 0.7854, 0.7758], ["O", 0.9083, 0.4311, 0.1135], ["O", 0.3535, 0.3107, 0.998], ["Ga", 0.8861, 0.0083, 0.9925], ["Ga", 0.148, 0.0015, 0.9058], ["O", 0.9192, 0.5185, 0.8924], ["Ga", 0.3796, 0.1439, 0.9328], ["O", 0.0847, 0.3529, 0.9002], ["O", 0.9789, 0.6055, 0.7019], ["Ga", 0.2585, 0.7095, 0.0003], ["O", 0.7688, 0.7263, 0.295], ["O", 0.6899, 0.5701, 0.1139], ["O", 0.5833, 0.2734, 0.6794], ["O", 0.7501, 0.5211, 0.6749], ["Y", 0.1575, 0.4327, 0.3691], ["Ga", 0.6837, 0.7437, 0.4271], ["O", 0.3739, 0.1793, 0.226], ["O", 0.0174, 0.9192, 0.9515], ["O", 0.5624, 0.3466, 0.1426], ["Y", 0.5981, 0.4934, 0.269], ["O", 0.8031, 0.7111, 0.5338], ["Ga", 0.7025, 0.0016, 0.4964], ["Ga", 0.8708, 0.8321, 0.6144], ["O", 0.3735, 0.7133, 0.8987], ["O", 0.5978, 0.1191, 0.4484], ["O", 0.2208, 0.7066, 0.6542], ["O", 0.6004, 0.8798, 0.4668], ["O", 0.9106, 0.6801, 0.1083], ["Ga", 0.9548, 0.2414, 0.6089], ["O", 0.2716, 0.5034, 0.5149], ["Ga", 0.8263, 0.6147, 0.7871], ["Ga", 0.8139, 0.317, 0.3674], ["O", 0.0267, 0.8568, 0.6008], ["Ga", 0.4379, 0.7588, 0.2991], ["O", 0.4415, 0.6243, 0.648], ["Ga", 0.7569, 0.7265, 0.1377], ["O", 0.4897, 0.4834, 0.9155], ["O", 0.2329, 0.0971, 0.0018], ["O", 0.0802, 0.0987, 0.7949], ["O", 0.8249, 0.3007, 0.5248], ["Y", 0.9977, 0.2423, 0.1706], ["O", 0.7093, 0.3568, 0.9293], ["O", 0.7589, 0.9628, 0.6499], ["Y", 0.9198, 0.5713, 0.2709], ["O", 0.2184, 0.8981, 0.8014], ["O", 0.6553, 0.0385, 0.1687], ["O", 0.8813, 0.2303, 0.7523], ["O", 0.1981, 0.5289, 0.8099], ["Y", 0.2884, 0.0097, 0.1675], ["O", 0.825, 0.1911, 0.2571], ["O", 0.3705, 0.4046, 0.737], ["Ga", 0.3169, 0.3178, 0.158], ["O", 0.9215, 0.1655, 0.9937], ["O", 0.1566, 0.347, 0.1705], ["Ga", 0.6036, 0.9695, 0.0298], ["O", 0.6325, 0.3204, 0.3637], ["O", 0.0316, 0.5775, 0.4354], ["O", 0.8327, 0.9884, 0.4024], ["Y", 0.574, 0.4833, 0.7208], ["O", 0.0503, 0.8246, 0.3248], ["Y", 0.3923, 0.8047, 0.7339], ["Y", 0.0692, 0.5085, 0.0359], ["O", 0.0991, 0.6944, 0.9649]]}, "run_times": ["r²SCAN and HSE06 on the channel's crystal in our DFT code (8 atoms): 40 s on 16 vCPUs (AMD EPYC).", "melt, quench and vibrations of the glass with PET-MAD, 6 runs (110 atoms): 1,584 to 2,793 s each on 4 vCPUs (AMD EPYC).", "r²SCAN relaxation of the glass in our DFT code, 6 runs (110 atoms): 148 to 642 s each on 16 vCPUs (AMD EPYC).", "levels of the glass in our DFT code, once with HSE06 and twice with dielectric-dependent PBE0, 6 runs (110 atoms): 291 to 576 s each on 16 vCPUs (AMD EPYC).", "melt and quench of the insulator on the channel with PET-MAD, 10 runs (234 atoms): 599 to 1,434 s each on 16 vCPUs (AMD EPYC, Intel Xeon).", "r²SCAN relaxation of the stack in our DFT code, 10 runs (234 atoms): 164 to 559 s each on 16 vCPUs (AMD EPYC, Intel Xeon)."]}